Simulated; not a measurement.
{"formula": "GeO2", "space_group": "P3_121", "property": "shifts of the vibrations at Γ with pressure", "method": {"name": "harmonic modes at Γ, from force constants by perturbation theory in r²SCAN, in cells with 2% less and more volume, with the shape and atoms relaxed", "program": "The DFT code, with our own scripts for the modes and their slopes", "known_error": "In our tests on 14 insulators without moments, half of 62 measured slopes, all under 10 cm⁻¹ per GPa, were met within 0.4, and nine in ten within 1.1."}, "notes": ["A Grüneisen parameter is −d ln ν/d ln V, and a slope is that times the frequency over the bulk modulus, both at zero pressure and 0 K.", "In our tests, two codes' Grüneisen parameters differed by up to 0.15 for lines above 170 cm⁻¹, and mostly by up to 0.4 for those from 90 to 150, and none under 90 was compared. For a line near 90 cm⁻¹ that pressure softens fast, they were −5.9 and −4.4.", "Polar modes are taken at their transverse frequencies.", "The remaining notes are on the crystal's structure and ground state.", "A real form can lie above another if it is made at high pressure or temperature. DFT can also misrank two forms, as r²SCAN puts rutile above anatase, and hcp Co above bcc.", "The gap in r²SCAN is typically 20 to 30% too narrow, by our tests."], "values": {"highest_mode_slope_cm-1_per_GPa": -1.8, "highest_mode_gruneisen_parameter": -0.08, "least_gruneisen_parameter_of_modes_from_50_cm-1": -0.23, "modes": [{"frequency_cm-1": 122, "symmetry": "E", "allowed_in": "Raman and infrared", "gruneisen_parameter": 1.1, "slope_cm-1_per_GPa": 3.3, "kinetic_energy_and_motion": "O 90%"}, {"frequency_cm-1": 163, "symmetry": "A1", "allowed_in": "Raman", "gruneisen_parameter": 0.2, "slope_cm-1_per_GPa": 0.8, "kinetic_energy_and_motion": "Ge 88%"}, {"frequency_cm-1": 242, "symmetry": "E", "allowed_in": "Raman and infrared", "gruneisen_parameter": -0.23, "slope_cm-1_per_GPa": -1.4, "kinetic_energy_and_motion": "Ge 69%, O 31%"}, {"frequency_cm-1": 256, "symmetry": "A1", "allowed_in": "Raman", "gruneisen_parameter": 1.04, "slope_cm-1_per_GPa": 6.6, "kinetic_energy_and_motion": "O 99%"}, {"frequency_cm-1": 440, "symmetry": "A1", "allowed_in": "Raman", "gruneisen_parameter": 1.01, "slope_cm-1_per_GPa": 11.1, "kinetic_energy_and_motion": "O 98%"}, {"frequency_cm-1": 512, "symmetry": "E", "allowed_in": "Raman and infrared", "gruneisen_parameter": 0.92, "slope_cm-1_per_GPa": 11.7, "kinetic_energy_and_motion": "O 64%, Ge 36%"}, {"frequency_cm-1": 577, "symmetry": "E", "allowed_in": "Raman and infrared", "gruneisen_parameter": 0.76, "slope_cm-1_per_GPa": 10.8, "kinetic_energy_and_motion": "O 66%, Ge 34%"}, {"frequency_cm-1": 841, "symmetry": "E", "allowed_in": "Raman and infrared", "gruneisen_parameter": -0.01, "slope_cm-1_per_GPa": -0.3, "kinetic_energy_and_motion": "O 90%; stretches Ge–O"}, {"frequency_cm-1": 865, "symmetry": "A1", "allowed_in": "Raman", "gruneisen_parameter": 0.08, "slope_cm-1_per_GPa": 1.8, "kinetic_energy_and_motion": "O 90%; stretches Ge–O"}, {"frequency_cm-1": 944, "symmetry": "E", "allowed_in": "Raman and infrared", "gruneisen_parameter": -0.08, "slope_cm-1_per_GPa": -1.8, "kinetic_energy_and_motion": "O 95%; stretches Ge–O"}], "other_modes_as_cm-1_and_gruneisen_parameter": [[208, 0.9], [236, 0.11], [319, 0.28], [334, -0.09], [528, 0.71], [859, 0.11]], "bulk_modulus_GPa": 40, "percent_change_of_axes_for_1_percent_of_volume": {"a": 0.41, "c": 0.17}}, "measured": ["The measured highest Raman-active phonon that isn't an LO mode is 960 cm⁻¹, by Raman spectroscopy (Micoulaut et al., arXiv:cond-mat/0609730, 2006).", "A measured frequency includes anharmonicity, which a harmonic one leaves out, and a mode that the measurement doesn't see can lie higher.", "Measured: bulk modulus 35 GPa (quartz).", "Measured: bulk modulus 34.3 GPa (quartz structure, isothermal, no pressure derivative given, static compression).", "Measured: bulk modulus 39.1 GPa (α-quartz)."], "structure": {"cell": {"a": 4.988, "c": 5.675}, "sites": [["Ge", "3a", 0.451, 0, "1/3"], ["O", "6c", 0.093, 0.6968, 0.4232]], "relaxed_in": "r²SCAN", "starting_structure": "a measured one from the Crystallography Open Database"}, "ground_state": {"method": "r²SCAN", "program": "dft", "energy_above_hull_meV_per_atom": 58, "magnetic_order": "none"}, "notes_on_the_results": {"notes": ["A separate calculation of its harmonic spectrum, by frozen waves, found no imaginary mode at its own wavevectors.", "The remaining notes are on the crystal's structure and ground state.", "The crystal lies 58 meV per atom above another structure of this formula, one from the Materials Project in space group P4_2/mnm."]}, "run_times": {"this_property": ["r²SCAN relaxation in a fixed cell, 5 runs (9 atoms, 448 k-points): from 4 s (1 step) to 25 s (5 steps) on 16 vCPUs, summing to 57 s.", "r²SCAN DFPT Γ-point phonons with their ground state, 3 runs (9 atoms, 100 k-points): 37 to 70 s each on 16 vCPUs, summing to 2.5 min.", "Together these used 55 vCPU-minutes."]}}